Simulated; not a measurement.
{"formula": "ZrBeSi", "space_group": "P6_3/mmc", "property": "Seebeck coefficient against doping and temperature", "of": {"carriers": "electrons"}, "method": {"name": "Boltzmann equation at a constant relaxation time, on HSE06's bands with spin–orbit coupling, as our own script fitted them to its levels and r²SCAN's", "program": "The DFT code and BoltzTraP2 26.3.1", "known_error": "In our tests on five undoped semimetals at 300 K, it had the wrong sign in two, and missed the measured coefficients by 8 to 79 μV/K, while it gave another, Fe₂VAl, a false gap of about 1 eV. In later tests with the DFT code on ScAs and WSi₂, whose bands overlap by over 1 eV, it had the right signs, and missed their small coefficients by up to 7 μV/K. Our only test on a doped crystal whose bands overlap by over 0.1 eV in r²SCAN was Cu₃SbSe₄, which is really a semiconductor, and there it missed measured coefficients by up to 370 μV/K."}, "notes": ["Each mass is that of one parabolic band with as many electrons and the same conductivity or Seebeck coefficient. Those are of the electrons alone, and count the undoped crystal's own among them.", "The values without an axis are for grains of all orientations side by side.", "While one sign of carrier conducts, the coefficient depends on how the relaxation time changes with energy, and not on its length. The second set of values has scattering in proportion to the density of states, which in doped crystals missed measurements by more, nearly always falling short, and sometimes had the wrong sign. Among undoped semimetals it had the measured sign in CoSi, NbP, NbAs, TaAs and ScAs, but on r²SCAN's bands not in Fe₂VAl.", "Doping only moves the Fermi level in the static crystal's bands, which is crude at 10²¹ per cm³. Phonon drag and polarons are left out, and whether the crystal can be so doped or so heated isn't calculated."], "caution": "Some of these results are doubtful; see the notes after them.", "values": {"net_doping_per_cm3": [1e+18, 1e+19, 1e+20, 1e+21], "seebeck_coefficient_microvolt_per_K": {"300 K": [-14, -15, -19, -28], "600 K": [-16, -16, -23, -48], "900 K": [-17, -18, -23, -56]}, "seebeck_coefficient_with_scattering_by_density_of_states_microvolt_per_K": {"300 K": [-12, -13, -15, -21], "600 K": [-25, -25, -27, -31], "900 K": [-27, -28, -30, -36]}, "seebeck_coefficient_by_axis_microvolt_per_K": {"a": {"300 K": [-18, -19, -24, -27], "600 K": [-16, -16, -23, -48], "900 K": [-13, -14, -20, -54]}, "c": {"300 K": [-8, -8, -11, -30], "600 K": [-16, -17, -21, -49], "900 K": [-24, -25, -29, -59]}}, "conductivity_over_relaxation_time_1e18_per_ohm_m_s": {"300 K": [110, 110, 110, 180], "600 K": [130, 130, 130, 190], "900 K": [150, 150, 150, 200]}, "conductivity_over_relaxation_time_by_axis_1e18_per_ohm_m_s": {"a": {"300 K": [100, 100, 110, 180], "600 K": [120, 120, 130, 180], "900 K": [150, 150, 150, 190]}, "c": {"300 K": [120, 120, 130, 180], "600 K": [140, 140, 140, 190], "900 K": [160, 160, 160, 200]}}, "undoped_seebeck_coefficient_microvolt_per_K": {"300 K": -14, "600 K": -16, "900 K": -17}, "undoped_seebeck_coefficient_with_scattering_by_density_of_states_microvolt_per_K": {"300 K": -12, "600 K": -25, "900 K": -27}, "undoped_seebeck_coefficient_by_axis_microvolt_per_K": {"a": {"300 K": -18, "600 K": -16, "900 K": -13}, "c": {"300 K": -8, "600 K": -16, "900 K": -24}}, "undoped_conductivity_over_relaxation_time_1e18_per_ohm_m_s": {"300 K": 110, "600 K": 130, "900 K": 150}, "undoped_conductivity_over_relaxation_time_by_axis_1e18_per_ohm_m_s": {"a": {"300 K": 100, "600 K": 120, "900 K": 150}, "c": {"300 K": 120, "600 K": 140, "900 K": 160}}, "undoped_carriers_of_each_sign_per_cm3": {"300 K": 3.2e+20, "600 K": 4.1e+20, "900 K": 5.4e+20}, "fermi_level_above_the_conduction_band_bottom_eV": {"300 K": [0.55, 0.55, 0.56, 0.69], "600 K": [0.55, 0.55, 0.56, 0.68], "900 K": [0.55, 0.56, 0.57, 0.68]}, "conductivity_mass_in_electron_masses": {"300 K": [0.16, 0.16, 0.16, 0.17], "600 K": [0.17, 0.17, 0.17, 0.18], "900 K": [0.18, 0.18, 0.18, 0.19]}, "seebeck_mass_in_electron_masses": {"300 K": [1.3, 1.3, 1.4, 1.3], "600 K": [1.2, 1.2, 1.3, 1.3], "900 K": [1.2, 1.2, 1.2, 1.3]}, "highest_power_factor_over_relaxation_time_1e10_W_per_m_K2_s": {"300 K": 15, "600 K": 44, "900 K": 61}, "doping_at_that_power_factor_per_cm3": {"300 K": 1e+21, "600 K": 1e+21, "900 K": 1e+21}, "seebeck_coefficient_at_that_power_factor_microvolt_per_K": {"300 K": -28, "600 K": -48, "900 K": -56}, "overlap_of_these_bands_eV": 0.82}, "structure": {"cell": {"a": 3.729, "c": 7.238}, "sites": [["Zr", "2a", 0, 0, 0], ["Be", "2c", "1/3", "2/3", 0.25], ["Si", "2d", "1/3", "2/3", 0.75]], "relaxed_in": "r²SCAN", "starting_structure": "a calculated one from the Materials Project"}, "ground_state": {"method": "r²SCAN", "program": "dft", "energy_above_hull_meV_per_atom": 0, "magnetic_order": "none"}, "notes_on_the_results": {"notes": ["The bands are r²SCAN's, corrected by a fit to HSE06's own levels at 82 k-points. Near the edges the fit misses a point that is left out of it by about 15 meV, on average.", "The bands have an overlap of 0.82 eV, against an overlap of 0.64 eV in r²SCAN with spin–orbit coupling. A narrow gap or an overlap can change much with the method, and these results with it.", "Within 0.3 eV of their bottom, the conduction bands have minima at a point near k = (0, 0, 0.12) (2 valleys). Here k is in the reciprocal axes of the conventional cell. Valleys with a barrier of under 15 meV between them count as one.", "BoltzTraP2 interpolated the bands from 652 k-points that symmetry leaves distinct, and misses further points in and around the overlap by about 8 meV.", "If the real crystal has a gap, even HSE06 may leave it too narrow or closed, since the structure was relaxed without one, which can move the bonds that set it.", "The undoped crystal's own electrons and holes change the coefficient by 10 μV/K or more up to 10²¹ per cm³ at 300 K, up to 10²¹ at 600 K and up to 10²¹ at 900 K, and the second set's often at heavier doping and lower temperature too. Those values hang on the overlap, and on giving electrons and holes the same relaxation time.", "The undoped values hang on the overlap, and the coefficient above all on the assumption that electrons and holes have the same relaxation time.", "The highest power factor is sought among the dopings of 10¹⁷ to 10²¹ per cm³ that give the coefficient the carriers' own sign, and leave the Fermi level within 0.5 eV of the overlap. At 300, 600 and 900 K it is still rising at one of those limits. At 300, 600 and 900 K its coefficient is under 100 μV/K in size, so the carriers' own conduction of heat would leave a poor thermoelectric."]}, "run_times": {"this_property": ["r²SCAN+SOC single point with band energies, 8 runs (6 atoms, 726 k-points): from 7 s (bands at 42 k-points) to 13 s (bands at 248 k-points) on 16 vCPUs (AMD EPYC), summing to 71 s.", "Gaussian-process model of a hybrid's correction to the bands, 4 runs: 2 to 3 s each on 4 vCPUs (AMD EPYC), summing to 9 s.", "HSE06+SOC single point with band energies, 3 runs (6 atoms, 108 k-points, light settings): from 53 s (bands at 20 k-points) to 60 s (bands at 28 k-points) on 16 vCPUs (AMD EPYC), summing to 2.9 min.", "BoltzTraP2, band interpolation and Boltzmann transport (6 atoms, 10 bands, 652 irreducible k-points): 52 s on 4 vCPUs (AMD EPYC).", "BoltzTraP2, band interpolation and search for valleys (6 atoms, 10 bands, 652 irreducible k-points): 44 s on 4 vCPUs (AMD EPYC).", "Together these used 72 vCPU-minutes."]}}